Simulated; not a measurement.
{"formula": "SrAg3In6", "space_group": "P2_1/m", "property": "plasma frequency and Fermi velocity", "method": {"name": "r²SCAN", "program": "The DFT code and BoltzTraP2 26.3.1", "known_error": "In our tests on 28 metals, its plasma frequencies missed the measured ones by 13% in the median and were mostly too high, most of all in the magnets Fe and FeSn, at 1.7 and 2.6 times the measured."}, "notes": ["BoltzTraP2 interpolated the bands from 6820 irreducible k-points. The sums over the Fermi surface are at 300 K, without spin–orbit coupling. The plasma frequency is Drude's, unscreened. All electrons are taken to have one mean free path λ, which isn't calculated. Correlations that make electrons heavier are left out."], "values": {"plasma_frequency_eV": 3.72, "rms_fermi_velocity_1e5_m_per_s": 6.07, "resistivity_times_mean_free_path_1e-16_ohm_m2": 23.5, "lowest_plasma_frequency_eV": 3.07, "highest_plasma_frequency_eV": 4.41, "resistivity_times_mean_free_path_along_best_axis_1e-16_ohm_m2": 18.3, "resistivity_times_mean_free_path_along_worst_axis_1e-16_ohm_m2": 30.9}, "structure": {"cell": {"a": 9.662, "b": 4.997, "c": 10.107, "beta": 100.33}, "sites": [["Sr", "2e", 0.0757, 0.25, 0.2662], ["Ag", "2e", 0.1638, 0.25, 0.9193], ["Ag", "2e", 0.4027, 0.25, 0.1706], ["Ag", "2e", 0.8304, 0.25, 0.4941], ["In", "2e", 0.1263, 0.25, 0.6277], ["In", "2e", 0.3864, 0.25, 0.4882], ["In", "2e", 0.4585, 0.25, 0.8961], ["In", "2e", 0.6555, 0.25, 0.6951], ["In", "2e", 0.715, 0.25, 0.2076], ["In", "2e", 0.8645, 0.25, 0.9534]], "relaxed_in": "r²SCAN", "starting_structure": "a calculated one from the Alexandria database"}, "ground_state": {"method": "r²SCAN", "program": "dft", "energy_above_hull_meV_per_atom": 46, "magnetic_order": "none"}, "notes_on_the_results": {"notes": ["The plasma frequency is 4.41 eV along b, 3.55 at 6° from [101] and 3.07 at 3° from [10−1], with a root mean square of 3.72. On their own k-mesh, these sums have 0.35 states per eV and atom at the Fermi level.", "The resistivity times λ is 18.3 × 10⁻¹⁶ Ω m² along b, 24.5 at 7° from [101] and 30.9 at 4° from [10−1], with a harmonic mean of 23.5."]}, "run_times": {"this_property": ["r²SCAN single point with band energies, 20 runs (20 atoms, 90 k-points): from 34 s (bands at 48 k-points) to 4.0 min (bands at 803 k-points) on 16 vCPUs, summing to 38 min.", "BoltzTraP2, band interpolation and Boltzmann transport, 5 runs (20 atoms, 8 bands): from 3 s (48 irreducible k-points) to 26 s (2,408 irreducible k-points) on 4 vCPUs (Intel Xeon), summing to 42 s.", "BoltzTraP2, band interpolation and Boltzmann transport (20 atoms, 8 bands, 6,820 irreducible k-points): 2.1 min on 32 vCPUs (AMD EPYC).", "Together these used 11 vCPU-hours."]}}